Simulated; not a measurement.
{"formula": "Ba3SrTi4O12", "space_group": "I4mm", "property": "vacancy", "of": {"defect": "Sr vacancy", "charge": 0}, "method": {"name": "r²SCAN supercell, relaxed in a fixed cell", "program": "dft", "known_error": "In 25 pure metals the vacancy's energy was 0.3 eV from the measured one on average and up to 1.1 eV off, and five vacancies other than O's in compounds with a gap were 0.2 to 1.1 eV too low; no alloy or metallic compound was checked, and of magnetic compounds only two oxides, whose O vacancies were 0.3 and 0.9 eV too high."}, "notes": ["It is in a supercell of 80 atoms that repeats every 11.2 Å.", "In the compound the chemical potential of Sr is at most its element's, and wherever it is lower, the vacancy costs less by as much.", "Only the neutral defect was calculated, though in a crystal with a gap a charged one may cost less.", "The remaining notes are on the crystal's structure and ground state.", "The gap in r²SCAN is typically 20 to 30% too narrow, by our tests."], "caution": "Some of these results are doubtful; see the notes after them.", "values": {"formation_energy_with_its_atom_put_in_its_element_eV": 9.58, "the_same_with_no_atom_moved_eV": 10.61, "element_as": "fcc Sr (space group Fm-3m, ferromagnetic in r²SCAN, unlike the real metal; the moments lower that metal by about 8 meV per Sr atom)", "change_of_net_moment_muB": 1.9}, "structure": {"cell": {"a": 7.912, "c": 8.123}, "sites": [["Ba", "2a", 0, 0, 0], ["Ba", "4b", 0, 0.5, 0.0006], ["Sr", "2a", 0, 0, 0.5089], ["Ti", "8c", 0.2492, 0.2492, 0.2591], ["O", "8c", 0.2466, 0.2466, 0.4848], ["O", "8d", 0.2476, 0, 0.7399], ["O", "8d", 0.2492, 0, 0.2408]], "relaxed_in": "r²SCAN", "starting_structure": "an ordered model of a disordered alloy, made by putting other elements into a structure from the Materials Project or the Crystallography Open Database and relaxing it with the learned potential PET-OMat"}, "ground_state": {"method": "r²SCAN", "program": "dft", "energy_above_hull_meV_per_atom": 6, "magnetic_order": "none"}, "notes_on_the_results": {"notes": ["The energy with no atom moved is rough, since it adds the gain by relaxing as found on the relaxation's coarser k-points.", "Relaxing moves the nearest atoms: 12 O by 0.07 Å outwards on average.", "The crystal's gap in r²SCAN is 2.24 eV, and the vacancy leaves 2.0 holes in the valence band or near it. Electrons or holes crowd the band of so small a cell, and an estimate of that, 0.25 eV, has been taken off the energy. Even so, the vacancy's energy can lie 0.5 eV from a lone one's.", "Many real oxides, nitrides and halides trap a hole on one or two anions beside a cation's vacancy, and a functional without exact exchange tends to spread it. So such a vacancy's empty levels may lie much deeper in the gap, and nothing here shows that it is a shallow acceptor.", "The final run's finer k-points raised the vacancy's energy by 0.09 eV, which is included. A learned potential (PET-OMat) gave DFT its first guess, and found no other low minimum by pushing the atoms around this vacancy. Four further starting structures for DFT had a new bond between two of the vacancy's anions. Those gave no clearly lower form. Also relaxed: the same site from a starting structure with bonded anions, 0.63 eV higher (its largest move is O's 0.66 Å and its shortest new contact is O–O at 1.49 Å); the same site from a starting structure with bonded anions, 0.70 eV higher (its largest move is O's 1.31 Å and its shortest new contact is O–O at 1.47 Å); the same site from a starting structure with bonded anions, 1.03 eV higher (its largest move is O's 0.66 Å and its shortest new contact is O–O at 1.50 Å)."]}, "run_times": {"this_property": ["The learned potential PET-OMat, relaxations of a supercell with a vacancy (79 atoms, 1 defect position): 85 s on 16 vCPUs (AMD EPYC).", "r²SCAN relaxation in a fixed cell, 7 runs (2×2×2 k-mesh): from 22 s (79 atoms, 5 steps) to 85 s (79 atoms, 13 steps) on 16 vCPUs (AMD EPYC), summing to 5.7 min.", "r²SCAN single point, 12 runs (79 atoms, spin-polarised): from 30 s to 60 s (both of those: 2×2×2 k-mesh) on 16 vCPUs (AMD EPYC), summing to 8.7 min.", "r²SCAN single point, 2 runs (20 atoms): 7 s (32 k-points) and 15 s (4×4×4 k-mesh) on 4 vCPUs (AMD EPYC).", "Together these used 4.2 vCPU-hours.", "Its runs, timed or not, include those on the perfect crystal, but not any shared ones behind its element's energy."]}}